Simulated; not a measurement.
{"formula": "Sc3Zr2Sb3", "space_group": "P6_3/mcm", "property": "electric field gradients and quadrupole couplings", "method": {"name": "r²SCAN", "program": "dft", "known_error": "In our tests on 74 crystals, 83 quadrupole couplings of various elements lay typically 10% from the measured ones, and within 25% four times in five, though small ones can be far off."}, "notes": ["The gradients are for atoms at rest. Vzz is the tensor's principal value of largest size. A coupling is the size of eQVzz/h, for the isotope's tabulated quadrupole moment Q (Stone, IAEA, INDC(NDS)-0833, 2021).", "Spin–orbit coupling is left out, which can move the gradients at and beside Sb. In our tests it moved some heavy elements' by next to nothing, and Bi's in Bi₂Se₃ by over half."], "caution": "Some of these results are doubtful; see the notes after them.", "structure": {"cell": {"a": 8.508, "c": 5.831}, "sites": [["Sc", "6g", 0.256, 0, 0.25], ["Zr", "4d", "1/3", "2/3", 0], ["Sb", "6g", 0.6182, 0, 0.25]], "relaxed_in": "r²SCAN", "starting_structure": "a calculated one from the Alexandria database"}, "values": {"sites": {"Sc": {"Vzz_1e21_V_per_m2": -2.11, "asymmetry": 0.24, "isotope": "45Sc", "quadrupole_coupling_size_MHz": 11.2, "highest_NQR_line_MHz": 2.4}, "Zr": {"Vzz_1e21_V_per_m2": -0.63, "asymmetry": 0.0, "isotope": "91Zr", "quadrupole_coupling_size_MHz": 2.69, "highest_NQR_line_MHz": 0.808}, "Sb": {"Vzz_1e21_V_per_m2": 6.59, "asymmetry": 0.66, "Vzz_axis": "along c", "isotope": "121Sb", "quadrupole_coupling_size_MHz": 86.5, "highest_NQR_line_MHz": 24.2}}}, "ground_state": {"method": "r²SCAN", "program": "dft", "energy_above_hull_meV_per_atom": 0, "magnetic_order": "none"}, "notes_on_the_results": {"notes": ["By Löwdin's projections, Sb's p orbital along the axis of Vzz holds 1.27 electrons, and the two across it 1.31 each on average. These counts move charge from anions to cations, so they compare only between sites with like neighbours, and to about 0.03 electron. In our tests an imbalance of under 0.2 electron followed the gradient poorly.", "At Sc and Zr, a coarser mesh of k-points may change the gradient by up to a quarter, or by 0.04 × 10²¹ V/m² where it is small."]}, "run_times": {"this_property": ["r²SCAN single point with electric field gradients (16 atoms, 704 k-points): 14 s on 16 vCPUs (AMD EPYC).", "r²SCAN single point with electric field gradients (16 atoms, 324 k-points): 27 s on 4 vCPUs (AMD EPYC).", "r²SCAN single point (16 atoms, 324 k-points): 42 s on 4 vCPUs (AMD EPYC).", "Together these used 8.3 vCPU-minutes."]}}